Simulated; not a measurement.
{"fragment": "BBB", "formula": "B3", "face": "Ru(10-15)", "about": "Part of a survey of atoms and small clusters of C, B, Si and P, some with N or O, which a precursor or co-reactant might leave in the thermal atomic layer deposition of Ru on itself. The slab was cut from the crystal at rev-vdW-DF2's lattice (a = 2.711, c = 4.276 Å), and is 7.2 Å thick, with its lowest 50% of atoms held. It has narrow (0001) terraces, between steps of both close-packed sorts. In rev-vdW-DF2's tests of this slab with Cl, CO and an adatom, a finer k-mesh than the energies' moved an energy of adsorption by up to 0.01 eV (0.6%), a wider cell (where the site was the same) by 0.01 eV (0.6%), and more held layers by 0.13 eV (7.0%), where the percentages are of those energies' mean size.", "method": "Plane-wave PAW DFT. rev-vdW-DF2 made the structures and vibrations, from starts that learned potentials proposed, and r²SCAN+rVV10, optB88-vdW and RPBE are single points on those structures. optB88-vdW is close kin to rev-vdW-DF2, so their agreement shows little, and RPBE has no dispersion, so it binds large fragments too weakly. A star marks what is adsorbed. Each fragment is alone in its cell on a clean face, where a film that grows is crowded and rough. Energies are electronic, with no zero-point energy unless they say so. The slab is Ru80, with its lowest 40 atoms held, in a cell of 1.35 nm² by 20 Å, with a dipole correction. Its k-mesh is 2×2 shifted for structures and 3×3 for energies, which are extrapolated from a Gaussian smearing of 0.2 eV. Each energy had a search for lower electronic states. rev-vdW-DF2's also tested for a magnet, and the other methods have spin only where it found one. Free molecules and solids were relaxed in rev-vdW-DF2 too, in cells and meshes of their own, and each method has one cutoff for them and the slab. Atoms count as bonded within 1.22 times the sum of their covalent radii plus 0.1 Å, and hollows of different stacking aren't told apart. Wavenumbers are with the slab held still, so by the reduced mass the stretch of a bond to one of its atoms is too low, by up to about half where that atom is much the lighter.", "search": "The learned potential PET-MAD relaxed 112 starts, which were made by docking it at random sites. It then tried 64 changes to the lowest. Another learned potential relaxed 144 more starts. DFT relaxed 4 of the proposed structures.", "known_errors": ["Against 9 binding energies of H, O and small molecules on Ru, Rh and Ir, derived from measurements, the mean absolute error was 0.33 eV (29% of the mean size) in rev-vdW-DF2, 0.49 (43%) in r²SCAN+rVV10, 0.33 (29%) in optB88-vdW and 0.29 (25%) in RPBE. In rev-vdW-DF2, all of them were too strong. RPBE's error is mostly that of NH₃ and two alkanes, which it binds too weakly or not at all. In rev-vdW-DF2, 7 differences between them of over 0.2 eV (0.61 on average) were 25% off, and 100% had the right sign. So rev-vdW-DF2 missed our pass mark (0.2 eV and 25%, with differences under 50% off and 85% right in sign). Trends between faces are barely tested. No measured case had a halogen, a precursor or a large ligand, or was on Mo or a compound.", "No measured case had B, Si, P, a bare cluster or a C–C scission, and the error in an energy of formation grows with each atom.", "A random 75 early fragments were searched again, about three times as hard and from another seed. In rev-vdW-DF2 that found a state over 0.1 eV lower (3% of a mean formation energy) in 6 of them, by at most 0.8 eV. The larger ones among them had had about 50 to 65 starts on PET-MAD, where later ones have 112."], "first_starts_that_became_something_else_on_PET-MAD": {"cyclo[BBB]*": 6, "B2* + B*": 1}, "formation_energy_eV": {"reaction": "3 BH3(g) → BBB* + 4.5 H2(g)", "rev-vdW-DF2": -4.95, "r²SCAN+rVV10": -5.17, "optB88-vdW": -4.39, "RPBE": -4.26, "range": "0.91 eV, 19% of their mean size (0.78 eV without RPBE)", "signs": "agree"}, "formation_energy_per_atom_eV": {"rev-vdW-DF2": -1.65, "r²SCAN+rVV10": -1.72, "optB88-vdW": -1.46, "RPBE": -1.42}, "in_rev-vdW-DF2": {"bonded": "B to 5 Ru (×2); B to 4 Ru", "bonds_to_the_slab_Å": {"B1–Ru(s)": [2.09, 2.27, 2.35, 2.35, 2.43], "B2–Ru(s)": [2.19, 2.31, 2.31, 2.66], "B3–Ru(s)": [2.09, 2.27, 2.34, 2.35, 2.43]}, "own_bonds_Å": {"B1–B2": 1.7, "B2–B3": 1.7}, "bader_charge_e": -0.5, "bader_charges_e": {"B1": -0.15, "B2": -0.19, "B3": -0.15}, "work_function_eV": {"clean": 4.87, "with_it": 5.0}, "d_band_centre_of_the_bonded_atoms_when_clean_eV": -1.45, "largest_move_of_a_slab_atom_Å": 0.27, "wavenumbers_cm-1": "212 273 312 334 449 463 469 747 857", "poses_and_their_eV_above_it_on_the_structures_mesh": [["B to 5 Ru (×2); B to 4 Ru", 0.0], ["B to 4 Ru (×2); B to 3 Ru", 0.26]], "structure_Å": "B1 0.00 0.00 0.10; B2 -0.62 -1.54 0.48; B3 0.31 -2.91 0.10; Ru(s) -0.33 1.28 -1.52; Ru(s) -0.03 -1.47 -1.63; Ru(s) -2.30 -0.37 -0.60; Ru(s) 1.85 1.44 -0.12; Ru(s) 1.97 -1.26 -0.05; Ru(s) -2.01 -3.04 -0.60; Ru(s) 0.27 -4.23 -1.52; Ru(s) 2.43 -3.91 -0.12"}, "run_times": ["a search for a fragment's poses with the learned potential PET-MAD (83 atoms): 387 s on 16 vCPUs (Intel Xeon).", "relaxations with a learned potential, and not DFT (83 atoms): 8 s on one shared H100.", "rev-vdW-DF2 relaxation of a slab, 5 runs (80 to 83 atoms): 45 to 218 s each on 16 vCPUs (AMD EPYC, Intel Xeon).", "rev-vdW-DF2 single point on a slab, with a search for lower electronic states, 3 runs (80 to 83 atoms): 34 to 391 s each on 16 vCPUs (AMD EPYC).", "r²SCAN+rVV10 single point on a slab, with a search for lower electronic states, 2 runs (80 to 83 atoms): 133 to 158 s each on 16 vCPUs (AMD EPYC).", "optB88-vdW single point on a slab, with a search for lower electronic states, 2 runs (80 to 83 atoms): 45 to 130 s each on 16 vCPUs (AMD EPYC, Intel Xeon).", "RPBE single point on a slab, with a search for lower electronic states, 2 runs (80 to 83 atoms): 31 to 80 s each on 16 vCPUs (AMD EPYC, Intel Xeon).", "rev-vdW-DF2 force constants of an adsorbate by finite differences in the DFT code (83 atoms): 359 s on 16 vCPUs (AMD EPYC)."]}